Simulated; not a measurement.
{"formula": "Ni3VSeS3", "space_group": "R3m", "property": "magnetic ordering temperature, exchange couplings and magnons", "method": {"name": "r²SCAN linear response, with a classical Monte Carlo", "program": "The DFT code and UppASD 6.0.2"}, "notes": ["The spins are turned slightly, with all the electrons free to relax, and the energy is mapped on E = −Σ J e·e over pairs of unit vectors, so a positive J favours parallel spins.", "The Curie–Weiss temperature is much rougher than an ordering temperature, and can have the wrong sign where couplings compete.", "A coupling's neighbours are the number of such pairs that an atom of its first site has, on average.", "The remaining notes are on the crystal's structure and ground state.", "Without a U, r²SCAN can turn an insulating sulfide or selenide with moments into a metal, as r²SCAN did GaV₄S₈ in our tests, though most such metals had no gap in HSE06 either.", "r²SCAN can give a metal moments that are too large, or that the real one lacks, and can choose the wrong order."], "caution": "Some of these results are doubtful; see the notes after them.", "structure": {"cell": {"a": 7.516, "c": 9.056}, "sites": [["Ni", "9b", 0.1628, 0.8372, 0], ["V", "3a", 0, 0, 0.1708], ["Se", "3a", 0, 0, 0.4281], ["S", "9b", 0.1748, 0.8252, 0.7542]], "relaxed_in": "r²SCAN", "starting_structure": "a calculated one from the Open Quantum Materials Database"}, "values": {"curie_temperature_K": 260, "mean_field_temperature_K": 482, "curie_weiss_temperature_K": 482, "model_keeps_the_order": true, "magnon_bandwidth_meV": 455, "mean_spins_with_what_they_induce_μB": {"Ni": 0.98}, "chief_couplings": [{"pair": "Ni–Ni", "distance_Å": 3.67, "neighbours": 2, "J_meV": 21.8}, {"pair": "Ni–Ni", "distance_Å": 3.72, "neighbours": 4, "J_meV": 20.9}, {"pair": "Ni–Ni", "distance_Å": 3.85, "neighbours": 2, "J_meV": 19.4}, {"pair": "Ni–Ni", "distance_Å": 5.29, "neighbours": 2, "J_meV": -4.4}, {"pair": "Ni–Ni", "distance_Å": 5.29, "neighbours": 4, "J_meV": 0.2}, {"pair": "Ni–Ni", "distance_Å": 7.43, "neighbours": 4, "J_meV": -2.2}, {"pair": "Ni–Ni", "distance_Å": 7.43, "neighbours": 2, "J_meV": -0.7}, {"pair": "Ni–Ni", "distance_Å": 7.52, "neighbours": 4, "J_meV": -3.0}, {"pair": "Ni–Ni", "distance_Å": 7.52, "neighbours": 2, "J_meV": -0.5}]}, "ground_state": {"method": "r²SCAN", "program": "dft", "energy_above_hull_meV_per_atom": 12, "magnetic_order": "ferromagnetic"}, "notes_on_the_results": {"notes": ["In this calculation it is a metal. The moments on Se (0.17 μB) and S (0.14 μB) count as induced, and not as spins. Induced moments are by Hirshfeld's partitioning.", "All of one atom's couplings add up to: Ni +124 meV. The model fades them out between 12 and 24 Å, and each sum is of the faded ones, though the chief couplings are given whole.", "In the model this order is stable against every small turn, so no spiral, canting or other order lies lower.", "Moments this small change their size as they turn, which the model leaves out, so the temperatures may be wrong by a factor of two or more. Couplings that oppose this order cancel 32% of those that favour it. The Monte Carlo's figure is sensitive to errors in that share.", "The magnons are from linear spin-wave theory without anisotropy, and the stiffness D of ħω = Dq² is 139 meV Å², the geometric mean of three principal values that run from 120 to 190. That is an exchange stiffness A of 1.1 pJ/m. But the long waves depend too much on distant couplings for that to be given as a value. The higher magnons would be broadened by the electrons' spin flips. The model holds these small moments at a fixed size, so its magnons may be far off.", "The response is on a k-mesh of 686 points, with a smearing of 0.1 eV.", "A metal's distant couplings converge slowly. In our test on 142 metals of up to 16 atoms, by the force theorem, a k-mesh 1.5 times as fine, with the couplings faded out by 36 Å, changed the mean-field temperature by a median 1%. It changed those stiffnesses and magnon speeds that we would give as values by a median 3%, and one in ten by over 14%, and it reversed the order's stability against small turns in 9 of the metals."]}, "run_times": {"this_property": ["r²SCAN single point (8 atoms, 108 k-points, spin-polarised, light settings): 10 s on 4 vCPUs (AMD EPYC).", "r²SCAN single point with exchange couplings (8 atoms, 686 k-points, spin-polarised): 3.7 min on 8 vCPUs (Intel Xeon).", "UppASD, classical Heisenberg Monte Carlo temperature scan with the model's ground state and spin waves (3 spins and 1,728 couplings per cell, supercells of some thousands of spins): 6.5 min on 2 vCPUs (AMD EPYC).", "Together these used 43 vCPU-minutes."]}}